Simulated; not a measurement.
{"formula": "Zn2V2O7", "space_group": "C2/m", "property": "band gap", "method": {"name": "HSE06, without phonons or spin–orbit coupling, but for the values that name the coupling", "program": "dft", "known_error": "In our tests on 25 oxides of early transition metals to which it gave 2 to 4 eV, HSE06 missed the measured gap, mostly an edge of absorption, by 0.4 eV on average, and was usually too wide."}, "notes": ["Coordinates of k are in the reciprocal axes of the conventional cell."], "values": {"band_gap_eV": 3.58, "gap_type": "indirect", "valence_top_at": "zone-boundary point k = (0, 0, 0.5)", "conduction_bottom_at": "zone-boundary point k = (0, 1, 0)", "least_direct_gap_eV": 3.81, "least_direct_gap_at": "zone-boundary point k = (0, 0, 0.5)", "band_gap_with_spin_orbit_eV": 3.58}, "structure": {"cell": {"a": 6.577, "b": 8.435, "c": 4.98, "beta": 105.4}, "sites": [["Zn", "4g", 0, 0.3146, 0], ["V", "4i", 0.2352, 0, 0.4004], ["O", "2c", 0, 0, 0.5], ["O", "4i", 0.4223, 0, 0.7234], ["O", "8j", 0.2223, 0.1672, 0.2091]], "relaxed_in": "r²SCAN", "starting_structure": "a calculated one from the Materials Project"}, "ground_state": {"method": "r²SCAN", "program": "dft", "energy_above_hull_meV_per_atom": 23, "band_gap_eV": 2.4, "magnetic_order": "none"}, "notes_on_the_results": {"notes": ["Spin–orbit coupling doesn't change the gap in r²SCAN on this structure, and so is taken not to change HSE06's.", "The remaining notes are on the crystal's structure and ground state.", "The crystal lies 23 meV per atom above another structure of this formula, one from the Materials Project in space group C2/c."]}, "run_times": {"this_property": ["HSE06 single point with band energies (11 atoms, 80 k-points, bands at 3 k-points): 42 s on 16 vCPUs (AMD EPYC).", "r²SCAN+SOC single point with band energies (11 atoms, 80 k-points, with a search for the band edges): 97 s on 16 vCPUs (AMD EPYC).", "Together these used 37 vCPU-minutes.", "Of these, the runs added for a study of the band edges with spin–orbit coupling used 26 vCPU-minutes."]}}